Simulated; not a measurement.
{"formula": "Na5AgF6", "space_group": "C2/m", "property": "Bader charges", "method": {"name": "r²SCAN, with Bader's analysis of the density", "program": "our DFT code", "known_error": "In our tests on over 100 crystals, our DFT code's and VASP's mean charges of an element differed by 0.01 e in the median, and by about 0.3 e at most, in perchlorates, where our DFT code's match a calculation with all the electrons."}, "notes": ["A Bader charge is not an oxidation state: in a salt it's usually smaller, and in an alloy it also counts how the atoms share the space.", "Our own script averages the atoms' charges, and gives any maximum of the density on a bond between two like atoms of a non-metal or metalloid to those atoms.", "The remaining notes are on the crystal's structure and ground state.", "r²SCAN puts Cu's and Ag's filled d levels too high, so such a compound's gap is typically 1 to 2 eV too narrow, and can close."], "values": {"mean_charges_e": {"Na": 0.89, "Ag": 0.7, "F": -0.86}, "mean_basin_volumes_Å3": {"Na": 7.8, "Ag": 19.0, "F": 15.7}}, "structure": {"cell": {"a": 5.722, "b": 9.891, "c": 5.711, "beta": 109.68}, "sites": [["Na", "2a", 0, 0, 0], ["Na", "4g", 0, 0.336, 0], ["Na", "4h", 0, 0.1669, 0.5], ["Ag", "2d", 0, 0.5, 0.5], ["F", "4i", 0.2383, 0, 0.7608], ["F", "8j", 0.24, 0.1741, 0.2431]], "relaxed_in": "r²SCAN", "starting_structure": "a calculated one from the Alexandria database"}, "ground_state": {"method": "r²SCAN", "program": "our DFT code", "energy_above_hull_meV_per_atom": 14, "magnetic_order": "none"}, "run_times": {"this_property": ["Our DFT code, r²SCAN single point with Bader charges (12 atoms, 294 k-points): 24 s on 4 vCPUs (Intel Xeon)."]}}